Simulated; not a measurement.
{"formula": "MgZnSe2", "space_group": "Pmn2_1", "property": "self-trapping of a carrier as a small polaron", "of": {"carrier": "hole"}, "method": {"name": "r²SCAN+rVV10 supercell at one k-point, searched from several distortions in PBEsol, with the carrier's self-interaction avoided by taking its energy from an orbital of the distorted, neutral cell and its forces from a run with a twentieth of it, and corrected for the cell's size", "program": "VASP 6.6.1, with our DFT code for the permittivities, and pydefect 0.10.1 for the correction", "known_error": "In 34 cases in oxides and halides, of which only three were free holes, it agreed with measurement on whether a carrier traps itself."}, "notes": ["A starting distortion around a single atom was calculated for Se, and for no other element.", "The remaining notes are on the crystal's structure and ground state.", "The gap in r²SCAN+rVV10 is typically 20 to 30% too narrow, by our tests."], "caution": "Some of these results are doubtful; see the notes after them.", "values": {"trapping_energy_eV": 0.0}, "structure": {"cell": {"a": 4.079, "b": 7.131, "c": 6.657}, "sites": [["Mg", "2a", 0, 0.0864, 0], ["Zn", "2a", 0, 0.4209, 0.499], ["Se", "2a", 0, 0.0958, 0.6168], ["Se", "2a", 0, 0.4262, 0.129]], "relaxed_in": "r²SCAN+rVV10", "starting_structure": "a calculated one from the Alexandria database"}, "ground_state": {"method": "r²SCAN+rVV10", "program": "our DFT code", "energy_above_hull_meV_per_atom": 27, "magnetic_order": "none"}, "notes_on_the_results": {"notes": ["The supercell has 48 atoms, and its images lie 9.8 Å apart. In that cell, at one mean-value k-point, away from Γ, VASP relaxed four starting distortions with PBEsol, and then with r²SCAN+rVV10 the lowest that stayed localised and the likeliest that didn't. In r²SCAN+rVV10, at that k-point, the undistorted cell's highest filled orbital is 85% on Se and 13% on Zn, counting only what lies within spheres about the atoms.", "No self-trapped hole was found. Held on a pair of Se that were 3.98 Å apart, it costs 0.38 eV more than a free hole at the valence-band top, and is on the verge of spreading out. So the trapping energy is given as 0. A large polaron, wider than the cell, isn't ruled out.", "Another form of this crystal is 3 meV per atom lower, so this one may be unstable to a distortion that this supercell can't hold."]}, "run_times": {"this_property": ["Our DFT code, r²SCAN single point, 2 runs (8 atoms): 9 s (54 k-points) and 15 s (192 k-points) on 4 vCPUs (AMD EPYC).", "Our DFT code, r²SCAN single point with band energies, 2 runs (8 atoms, 54 k-points): 8 s (bands at 4 k-points) and 14 s (bands at 87 k-points) on 4 vCPUs (AMD EPYC).", "Our DFT code, r²SCAN DFPT Γ-point phonons, permittivity and Born charges with their ground state (8 atoms, 90 k-points, further k-points of its own for the field's response): 63 s on 16 vCPUs (AMD EPYC).", "pydefect, finite-size charge corrections, 4 runs: 2 to 3 s each on 4 vCPUs (AMD EPYC), summing to 11 s."]}}